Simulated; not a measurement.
{"formula": "CuGa2Se4", "space_group": "I-42m", "property": "electric field gradients and quadrupole couplings", "method": {"name": "r²SCAN", "program": "dft", "known_error": "In our tests on 74 crystals, 83 quadrupole couplings of various elements lay typically 10% from the measured ones, and within 25% four times in five, though small ones can be far off."}, "notes": ["The gradients are for atoms at rest. Vzz is the tensor's principal value of largest size. A coupling is the size of eQVzz/h, for the isotope's tabulated quadrupole moment Q (Stone, IAEA, INDC(NDS)-0833, 2021)."], "caution": "Some of these results are doubtful; see the notes after them.", "values": {"sites": {"Cu": {"Vzz_1e21_V_per_m2": 0.72, "asymmetry": 0.0, "Vzz_axis": "along c", "isotope": "63Cu", "quadrupole_coupling_size_MHz": 3.82, "highest_NQR_line_MHz": 1.91}, "Ga": {"Vzz_1e21_V_per_m2": -0.72, "asymmetry": 0.0, "isotope": "69Ga", "quadrupole_coupling_size_MHz": 2.97, "highest_NQR_line_MHz": 1.49}, "Se": {"Vzz_1e21_V_per_m2": -12.3, "asymmetry": 0.9}}}, "structure": {"cell": {"a": 5.315, "c": 11.577}, "sites": [["Cu", "2a", 0, 0, 0], ["Ga", "4d", 0, 0.5, 0.25], ["Se", "8i", 0.2376, 0.2376, 0.3808]], "relaxed_in": "r²SCAN", "starting_structure": "a calculated one from the Open Quantum Materials Database"}, "ground_state": {"method": "r²SCAN", "program": "dft", "energy_above_hull_meV_per_atom": 35, "magnetic_order": "none"}, "notes_on_the_results": {"notes": ["By Löwdin's projections, Cu's d orbitals hold 9.69 electrons, and dxy + dx²−y² − (dxz + dyz)/2 − dz² is +0.07, with z along the axis of Vzz. These counts move charge from anions to cations, so they compare only between sites with like neighbours, and to about 0.03 electron. A positive imbalance makes Vzz more positive, but uneven p orbitals, which aren't counted, often outweigh it.", "At Ga and Se, a coarser mesh of k-points may change the gradient by up to a quarter, or by 0.04 × 10²¹ V/m² where it is small.", "Where the asymmetry is near 1, Vzz's sign and axis say little."]}, "run_times": {"this_property": ["r²SCAN single point with electric field gradients (7 atoms, 3,087 k-points): 24 s on 16 vCPUs (AMD EPYC).", "r²SCAN single point with electric field gradients (7 atoms, 1,152 k-points): 36 s on 4 vCPUs (AMD EPYC).", "r²SCAN single point (7 atoms, 600 k-points): 29 s on 4 vCPUs (AMD EPYC).", "Together these used 11 vCPU-minutes."]}}